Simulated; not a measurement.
{"formula": "TiNiSb", "space_group": "F-43m", "property": "relaxed structure and ground state", "method": {"name": "r²SCAN", "program": "ABINIT 10.8.3", "in_general": "The crystal is relaxed with density functional theory in ABINIT, a plane-wave PAW code, using r²SCAN, a meta-GGA functional, with spin. DFT starts from a learned potential's guess (PET-MAD or PET-OMat) where that lies near the starting structure, and from the starting structure too where the guess goes far. A few collinear magnetic orders are tried wherever a moment survives, and the relaxation keeps the starting symmetry unless such an order lowers it. All this is at 0 K, for perfectly ordered crystals, without zero-point energy, spin–orbit coupling, a Hubbard U or long-range dispersion forces. ABINIT's PAW files are the JTH set, which was made with PBE."}, "values": {"volume_Å3_per_atom": 17.3, "density_g_per_cm3": 7.3, "formation_energy_eV_per_atom": -0.555, "band_gap_eV": 0.0, "magnetic_order": "none"}, "structure": {"cell": {"a": 5.921}, "sites": [["Ti", "4a", 0, 0, 0], ["Ni", "4c", 0.25, 0.25, 0.25], ["Sb", "4b", 0.5, 0.5, 0.5]], "relaxed_in": "r²SCAN", "starting_structure": "a measured one from the Crystallography Open Database", "before_relaxation": {"space_group": "F-43m", "cell": {"a": 5.878}, "sites": [["Ti", "4a", 0, 0, 0], ["Ni", "4c", 0.25, 0.25, 0.25], ["Sb", "4b", 0.5, 0.5, 0.5]]}}, "measured": ["Measured at an unlisted temperature: a = 5.878 Å (Acta Physica Polonica, A 44, 147, 1973; COD 1539550). The relaxed volume is 2.2% larger."], "notes_on_the_results": {"notes": ["Relaxed TiNiSb: space group F-43m, 3 atoms in the primitive cell, 17.30 Å³ per atom, 7.30 g/cm³", "Neighbours: Ti has 4 Ni at 2.56 Å and 6 Sb at 2.96 Å. Ni has 4 Ti at 2.56 Å and 4 Sb at 2.56 Å. Sb has 4 Ni at 2.56 Å and 6 Ti at 2.96 Å.", "Formation energy: −0.555 eV per atom, from ω-Ti (space group P6/mmm, lower in r²SCAN than its usual form), ferromagnetic fcc Ni (space group Fm-3m) and rhombohedral Sb (space group R-3m).", "Magnetism: no moments.", "This is the lowest state found from six collinear starts. On the structure relaxed from parallel spins, rougher runs with fewer k-points give the states these energies in meV per Ti, by the share of Ti–Ti pairs that are opposed: no moments, 0; half at 4.19 Å (0.4 μB on Ti), +38.", "Band gap (r²SCAN): none, so it is a metal. The density of states at the Fermi level, averaged over about 0.1 eV, is 0.96 per eV per atom."]}, "run_times": {"this_calculation": ["ABINIT, r²SCAN single point, 12 runs (light settings): from 52 s (3 atoms, 8×8×8 k-mesh) to 62 min (6 atoms, 216 k-points, spin-polarised) on 16 vCPUs, summing to 2.4 h.", "The learned potential PET-OMat, finite-difference Hessian to precondition DFT's relaxation, 3 runs (3 atoms): 8 to 14 s each on 4 vCPUs (AMD EPYC), summing to 32 s.", "ABINIT, r²SCAN relaxation, 3 runs (3 atoms): from 1.7 min (13×13×13 k-mesh, 1 step) to 3.8 min (7×7×7 k-mesh, spin-polarised, 2 steps) on 16 vCPUs, summing to 8.4 min.", "ABINIT, r²SCAN single point with band energies (3 atoms, 1,024 k-points, bands at 83 k-points): 1.9 min on 16 vCPUs (AMD EPYC).", "Together these used 41 vCPU-hours."]}}